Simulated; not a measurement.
{"formula": "Pd8Zn3P2", "space_group": "Cmmm", "property": "orbital make-up of the electronic states", "method": {"name": "r²SCAN, with Löwdin's projections of the states", "program": "our DFT code", "known_error": "In our tests on 61 crystals, our DFT code and VASP agreed within 0.05 eV on a centre and 1 point on a share nine times in ten, but another choice of orbitals often changes a share by 10 to 60% of itself, and typically moves a centre by 0.1 eV, or by 0.3 for an early metal's d and 0.7 for a metal's p."}, "notes": ["Our DFT code projects the states on free atoms' orbitals, made orthogonal by Löwdin's method, and our own script averages over energy, so counts and shares are approximate.", "A shell's centre is the mean energy of the middle 80% of its filled states, over all its element's atoms, and its marks are the means around their 10% and 90% points. Its count includes its share of the bonds, so a formally empty shell has one too.", "In our tests against measurement (in arXiv:1505.05245 and arXiv:2007.11150), r²SCAN put the d states of Zn and Cd 1.6 to 3.2 eV too high.", "Energies are from the Fermi level, and states are counted down to −12 eV, or −17 for Zn 3d and P 3p. A shell may have gaps between its marks, so its centre is a mean and needn't be a level. Weight in a distant band can pull a mark far out, and the centre too.", "Densities of states are of both spins, and are converged to about 5%, except beside narrow peaks and in dips. Those at the Fermi level are averaged over about 0.1 eV, so beside a steep edge they take in its tail.", "The rest of the states lies in shells that aren't named, such as most elements' outer s, or in no orbital, as between the atoms. Most metals' empty p shells aren't projected on, so their neighbours' counts and shares take in part of that weight."], "caution": "The crystal's structure or ground state is in some doubt; see the notes after the results.", "structure": {"cell": {"a": 8.051, "b": 12.482, "c": 3.906}, "sites": [["Pd", "4i", 0, 0.1195, 0], ["Pd", "4i", 0, 0.3456, 0], ["Pd", "8q", 0.2552, 0.1377, 0.5], ["Zn", "2c", 0.5, 0, 0.5], ["Zn", "4g", 0.2621, 0, 0], ["P", "4j", 0, 0.2347, 0.5]], "relaxed_in": "r²SCAN", "starting_structure": "a calculated one from the Alexandria database"}, "values": {"filled_shells": {"Pd 4d": {"electrons_per_atom": 9.3, "centre_eV": -3.43, "lower_mark_eV": -5.7, "upper_mark_eV": -1.8}, "Zn 3d": {"electrons_per_atom": 10.0, "centre_eV": -7.44, "lower_mark_eV": -8.0, "upper_mark_eV": -6.6}, "P 3p": {"electrons_per_atom": 3.5, "centre_eV": -5.38, "lower_mark_eV": -7.1, "upper_mark_eV": -1.1}}, "states_at_the_fermi_level_per_eV_per_atom": 0.23, "mean_states_per_eV_per_atom_in_ranges_from_the_fermi_level": {"−1.5 to 0 eV": 0.36, "−0.3 to 0 eV": 0.24, "0 to 0.3 eV": 0.24, "0 to 1.5 eV": 0.39}, "shares_at_the_fermi_level_percent": {"Pd 4d": 44, "P 3p": 26, "Zn 3d": 1, "the rest": 29}, "states_at_the_fermi_level_per_eV_per_atom_of_its_element": {"Pd 4d": 0.16, "Zn 3d": 0.005, "P 3p": 0.39}}, "ground_state": {"method": "r²SCAN", "program": "our DFT code", "energy_above_hull_meV_per_atom": 70, "magnetic_order": "none"}, "notes_on_the_results": {"notes": ["Within 1.5 eV of the Fermi level the density of states, per eV and atom and averaged over about 0.1 eV, is highest (0.62) at the lower end of that range. Within 1.5 eV of the Fermi level it is lowest (0.22) at +0.05 eV.", "The remaining notes are on the crystal's structure and ground state.", "The crystal's relaxation moved far from the starting structure."]}, "run_times": {"this_property": ["Our DFT code, r²SCAN single point with density of states (13 atoms, 324 k-points, 1,700-point k-mesh for the density of states): 56 s on 16 vCPUs (Intel Xeon)."]}}